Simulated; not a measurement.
{"formula": "C5H16CdCl2O9P2", "space_group": "P-1", "property": "effective masses", "method": {"name": "r²SCAN+rVV10 without spin–orbit coupling or phonons, as the bare bands' conductivity masses, averaged over each edge's carriers at 300 K", "program": "The DFT code and BoltzTraP2 26.3.1"}, "notes": ["A carrier's mass is the harmonic mean over directions.", "The distance to the next band is the least at one k-point, among the states within 0.1 eV of the edge.", "A density-of-states mass gives the effective density of states at 300 K, and can lie under the conductivity mass where a band isn't parabolic.", "Coordinates of k are in the reciprocal axes of the conventional cell.", "The remaining notes are on the crystal's structure and ground state.", "The gap in r²SCAN+rVV10 is typically 20 to 30% too narrow, by our tests."], "caution": "Some of these results are doubtful; see the notes after them.", "structure": {"cell": {"a": 7.393, "b": 8.484, "c": 11.646, "alpha": 98.88, "beta": 98.37, "gamma": 90.35}, "sites": [["Cd", "1a", 0, 0, 0], ["Cd", "1e", 0.5, 0.5, 0], ["H", "2i", -0.0156, 0.3198, 0.0475], ["H", "2i", 0.0393, 0.3865, 0.6384], ["H", "2i", 0.0252, 0.8164, 0.5468], ["H", "2i", 0.0255, 0.8075, 0.7939], ["H", "2i", 0.0953, 0.8897, 0.4248], ["H", "2i", 0.1222, 0.5432, 0.4696], ["H", "2i", 0.1524, 0.6932, 0.0701], ["H", "2i", 0.1551, 0.3313, 0.9084], ["H", "2i", 0.1734, 0.4714, 0.8414], ["H", "2i", 0.1951, 0.9226, 0.8086], ["H", "2i", 0.2588, 0.818, 0.5308], ["H", "2i", 0.2593, 0.1303, 0.666], ["H", "2i", 0.3475, 0.926, 0.2254], ["H", "2i", 0.4319, 0.0374, 0.5895], ["H", "2i", 0.4549, 0.2419, 0.6504], ["H", "2i", 0.4863, 0.1749, 0.852], ["C", "2i", 0.0968, 0.6346, 0.4133], ["C", "2i", 0.1204, 0.8001, 0.4829], ["C", "2i", 0.3968, 0.3376, 0.2684], ["C", "2i", 0.4063, 0.1256, 0.6636], ["C", "2i", 0.4937, 0.9133, 0.223], ["P", "2i", 0.227, 0.4854, 0.224], ["P", "2i", 0.4484, 0.1912, 0.1404], ["O", "2i", 0.0418, 0.4028, 0.1916], ["O", "2i", 0.0406, 0.7388, 0.0336], ["O", "2i", 0.0644, 0.9199, 0.8138], ["O", "2i", 0.2318, 0.6201, 0.334], ["O", "2i", 0.244, 0.3868, 0.8727], ["O", "2i", 0.2716, 0.1187, 0.0759], ["O", "2i", 0.3034, 0.5612, 0.1321], ["O", "2i", 0.4305, 0.9346, 0.7977], ["O", "2i", 0.4291, 0.7237, 0.9233], ["Cl", "2i", 0.3085, 0.2345, 0.3729], ["Cl", "2i", 0.394, 0.5599, 0.6625]], "relaxed_in": "r²SCAN+rVV10", "starting_structure": "a measured one from the Crystallography Open Database"}, "values": {"electron_mass_mₑ": 8.3, "electron_masses_by_direction_mₑ": {"at 10° from [111]": 4.7, "at 22° from b": 9.2, "at 20° from a": 24}, "electron_density_of_states_mass_mₑ": 5.1, "effective_density_of_conduction_states_at_300_K_per_cm3": 2.9e+20, "conduction_bottom_at": "Γ", "distance_to_the_next_conduction_band_eV": 0.06, "hole_mass_mₑ": 18, "hole_masses_by_direction_mₑ": {"at 14° from the normal to the ab plane": 8.5, "at 23° from a": 32, "at 21° from [1−10]": 46}, "hole_density_of_states_mass_mₑ": 12, "effective_density_of_valence_states_at_300_K_per_cm3": 1e+21, "valence_top_at": "zone-boundary point k = (0.5, 0.5, −0.5)", "distance_to_the_next_valence_band_eV": 0.02}, "ground_state": {"method": "r²SCAN+rVV10", "program": "dft", "energy_above_hull_meV_per_atom": 158, "magnetic_order": "none"}, "notes_on_the_results": {"on_the_method": {"known_error": "We have no test on bands as narrow as its electrons' and holes', whose masses depend strongly on the functional, and whose real carriers often hop as small polarons."}}, "run_times": {"this_property": ["r²SCAN+rVV10 single point with band energies, 5 runs (70 atoms, 18 k-points): from 16 s (bands at 7 k-points) to 1.7 min (bands at 320 k-points) on 16 vCPUs (AMD EPYC), summing to 4.8 min.", "BoltzTraP2, band interpolation and Boltzmann transport (70 atoms, 7 bands, 268 irreducible k-points): 4 s on 4 vCPUs (AMD EPYC).", "Together these used 77 vCPU-minutes."]}}